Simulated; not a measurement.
{"formula": "Tl2CO3", "space_group": "C2/m", "property": "quasiparticle band gap", "method": {"name": "G₀W₀ from r²SCAN, without phonons or spin–orbit coupling, but for the values that name the coupling", "program": "dft", "known_error": "In our tests on nine simple compounds of Tl, Pb or Bi, G₀W₀ from r²SCAN was 0.3 eV too wide on average with spin–orbit coupling."}, "notes": ["For the gap with spin–orbit coupling, each band edge is moved as the coupling moves it in r²SCAN.", "Excitons absorb light below this gap: by some tens of meV in a covalent semiconductor, by up to several tenths of an eV in an oxide, and by 1 to 4 eV where molecular ions or separate groups, such as NO₂⁻ or VO₄³⁻, hold them.", "The DFT code gives the quasiparticle levels, and our own scripts extrapolate them in plane waves and k-points and interpolate them onto a denser mesh of k-points.", "Coordinates of k are in the reciprocal axes of the conventional cell."], "values": {"band_gap_eV": 4.46, "gap_type": "indirect", "valence_top_at": "near k = (0.55, 0.37, −0.54)", "conduction_bottom_at": "near k = (1, 0.22, 0)", "least_direct_gap_eV": 4.85, "least_direct_gap_at": "near k = (0.71, 0.37, −0.54)", "numerical_error_eV": 0.09, "quasiparticle_weight_at_valence_top": 0.77, "quasiparticle_weight_at_conduction_bottom": 0.82, "gap_between_the_same_states_in_r²SCAN_eV": 3.09, "gap_between_the_same_states_with_bare_exchange_eV": 9.8, "band_gap_with_spin_orbit_eV": 4.32, "least_direct_gap_with_spin_orbit_eV": 4.68}, "structure": {"cell": {"a": 12.233, "b": 5.34, "c": 7.462, "beta": 122.83}, "sites": [["Tl", "4i", 0.0825, 0, 0.3056], ["Tl", "4i", 0.3652, 0, 0.2401], ["C", "4i", 0.3386, 0, 0.8064], ["O", "4i", 0.3333, 0, 0.6302], ["O", "8j", 0.1582, 0.2906, 0.103]], "relaxed_in": "r²SCAN+rVV10", "starting_structure": "a calculated one from the Materials Project"}, "ground_state": {"method": "r²SCAN+rVV10", "program": "dft", "energy_above_hull_meV_per_atom": 0, "band_gap_eV": 3.03, "band_gap_with_spin_orbit_eV": 2.9, "magnetic_order": "none"}, "notes_on_the_results": {"notes": ["G₀W₀ starts from r²SCAN without rVV10, whose gap on this structure is 3.08 eV.", "On 32 k-points, with the screening and the empty bands cut off at 100 eV, G₀W₀'s gap is an unconverged 3.99 eV. Extrapolating the mesh, from 16 and 32 points, changes that by 0.00 eV. Extrapolating the basis, by runs with harder PAW files and cutoffs of up to 260 eV on a coarser mesh, and by a remainder that is fitted to higher cutoffs in small cells, changes it by +0.46 eV. An edge lies between the mesh's points, where the correction is interpolated. The numerical error is about ±0.09 eV, mostly from the basis."]}, "run_times": {"this_property": ["G₀W₀@r²SCAN quasiparticle energies with their ground state, 4 runs (12 atoms): from 13 s (4 k-points, 513 bands, 100 eV screening cutoff) to 30 s (4 k-points, 1,050 bands, 165 eV screening cutoff) on 4 vCPUs (Intel Xeon), summing to 88 s.", "G₀W₀@r²SCAN quasiparticle energies with their ground state, 2 runs (12 atoms): 13 s (32 k-points, 513 bands, 100 eV screening cutoff) and 31 s (4 k-points, 2,014 bands, 260 eV screening cutoff) on 16 vCPUs.", "r²SCAN single point, 2 runs (12 atoms): 6 s (45 k-points) and 13 s (192 k-points) on 4 vCPUs (AMD EPYC).", "r²SCAN single point with band energies, 3 runs (12 atoms, 45 k-points): from 10 s (bands at 38 k-points) to 19 s (bands at 79 k-points) on 4 vCPUs (AMD EPYC), summing to 39 s.", "r²SCAN+SOC single point with band energies (12 atoms, 45 k-points, with a search for the band edges over many further k-points): 9 s on 16 vCPUs (AMD EPYC).", "r²SCAN single point with band energies (12 atoms, 45 k-points, bands at 3 k-points): 6 s on 4 vCPUs (Intel Xeon).", "r²SCAN+rVV10 single point with band energies (12 atoms, 45 k-points, bands at 5 k-points): 8 s on 4 vCPUs (Intel Xeon).", "Together these used 25 vCPU-minutes."]}}